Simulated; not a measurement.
{"formula": "ScNi9Ge2", "space_group": "P4/mmm", "property": "plasma frequency and Fermi velocity", "method": {"name": "r²SCAN", "program": "The DFT code and BoltzTraP2 26.3.1", "known_error": "In our tests on 28 metals, its plasma frequencies missed the measured ones by 13% in the median and were mostly too high, most of all in the magnets Fe and FeSn, at 1.7 and 2.6 times the measured."}, "notes": ["BoltzTraP2 interpolated the bands from 355 irreducible k-points. The sums over the Fermi surface are at 300 K, without spin–orbit coupling. The plasma frequency is Drude's, unscreened. All electrons are taken to have one mean free path λ, which isn't calculated. Correlations that make electrons heavier are left out.", "These are the figures of the magnetic order that is given, and can change much with that order."], "caution": "The crystal's structure or ground state is in some doubt; see the notes after the results.", "values": {"plasma_frequency_eV": 2.61, "rms_fermi_velocity_1e5_m_per_s": 2.26, "resistivity_times_mean_free_path_1e-16_ohm_m2": 19.3, "lowest_plasma_frequency_eV": 2.41, "highest_plasma_frequency_eV": 2.71, "resistivity_times_mean_free_path_along_best_axis_1e-16_ohm_m2": 17.5, "resistivity_times_mean_free_path_along_worst_axis_1e-16_ohm_m2": 24.0, "spin_polarisation_of_current_percent": 14}, "structure": {"cell": {"a": 3.598, "c": 10.63}, "sites": [["Sc", "1a", 0, 0, 0], ["Ni", "1c", 0.5, 0.5, 0], ["Ni", "2e", 0, 0.5, 0.5], ["Ni", "2h", 0.5, 0.5, 0.3398], ["Ni", "4i", 0, 0.5, 0.1783], ["Ge", "2g", 0, 0, 0.3367]], "relaxed_in": "r²SCAN", "starting_structure": "a calculated one from the Alexandria database"}, "ground_state": {"method": "r²SCAN", "program": "dft", "energy_above_hull_meV_per_atom": 30, "magnetic_order": "ferromagnetic", "kind_of_order_is_decided_in_this_method": false}, "notes_on_the_results": {"notes": ["The plasma frequency is 2.71 eV in the ab plane and 2.41 along c, with a root mean square of 2.61.", "The resistivity times λ is 17.5 × 10⁻¹⁶ Ω m² in the ab plane and 24.0 along c, with a harmonic mean of 19.3.", "The mean plasma frequency is 1.97 eV for the majority spin and 1.72 eV for the minority spin, which add in squares. In these sums the two spins have 0.13 and 0.46 states per eV and atom, with root-mean-square velocities of 3.68 and 1.68 × 10⁵ m/s. With one relaxation time, the current's spin polarisation is 14%, in favour of the majority spin.", "The remaining notes are on the crystal's structure and ground state.", "The magnetic order is undecided, since the lowest states are too close to rank with confidence. DFT often gives a metal weak moments that the real one lacks, so this one's may not be real."]}, "run_times": {"this_property": ["r²SCAN single point with band energies, 5 runs (12 atoms, 600 k-points, spin-polarised): from 18 s (bands at 60 k-points) to 43 s (bands at 320 k-points) on 16 vCPUs (AMD EPYC), summing to 2.5 min.", "BoltzTraP2, band interpolation and Boltzmann transport, 3 runs (12 atoms, 23 bands): from 9 s (60 irreducible k-points) to 10 s (164 irreducible k-points) on 4 vCPUs (AMD EPYC), summing to 28 s.", "Together these used 42 vCPU-minutes."]}}